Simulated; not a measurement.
{"formula": "Sr3Cu4Zn7", "space_group": "C2/m", "property": "Bader charges", "method": {"name": "r²SCAN, with Bader's analysis of the density", "program": "our DFT code", "known_error": "In our tests on over 100 crystals, our DFT code's and VASP's mean charges of an element differed by 0.01 e in the median, and by about 0.3 e at most, in perchlorates, where our DFT code's match a calculation with all the electrons."}, "notes": ["Sites are numbered by element in the order of the structure's list, and are given only where an element's atoms differ by 0.05 e or more.", "A Bader charge is not an oxidation state: in a salt it's usually smaller, and in an alloy it also counts how the atoms share the space.", "Our own script averages the atoms' charges, and gives any maximum of the density on a bond between two like atoms of a non-metal or metalloid to those atoms.", "Electrons between the atoms, as in an electride, count as an atom's unless the density has a maximum there."], "caution": "The crystal's structure or ground state is in some doubt; see the notes after the results.", "structure": {"cell": {"a": 15.881, "b": 4.279, "c": 10.346, "beta": 128.21}, "sites": [["Sr", "2a", 0, 0, 0], ["Sr", "4i", 0.3009, 0, 0.3055], ["Cu", "4i", 0.105, 0, 0.815], ["Cu", "4i", 0.3042, 0, 0.5973], ["Zn", "2c", 0, 0, 0.5], ["Zn", "4i", 0.1074, 0, 0.3883], ["Zn", "4i", 0.3064, 0, 1.0064], ["Zn", "4i", 0.4993, 0, 0.2641]], "relaxed_in": "r²SCAN", "starting_structure": "a calculated one from the Alexandria database"}, "values": {"mean_charges_e": {"Sr": 1.34, "Cu": -0.52, "Zn": -0.27}, "charges_of_unlike_sites_e": {"Zn1": -0.31, "Zn2": -0.25, "Zn3": -0.37, "Zn4": -0.19}, "mean_basin_volumes_Å3": {"Sr": 20.5, "Cu": 19.2, "Zn": 19.7}}, "ground_state": {"method": "r²SCAN", "program": "our DFT code", "energy_above_hull_meV_per_atom": 49, "magnetic_order": "none"}, "notes_on_the_results": {"notes": ["The remaining notes are on the crystal's structure and ground state.", "The crystal's relaxation moved far from the starting structure."]}, "run_times": {"this_property": ["Our DFT code, r²SCAN single point with Bader charges (14 atoms, 375 k-points): 16 s on 16 vCPUs (AMD EPYC)."]}}